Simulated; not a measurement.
{"formula": "Cd3ZnTe4", "space_group": "I-42m", "property": "band gap's change with temperature", "method": {"name": "the non-adiabatic theory of Allen, Heine and Cardona, with r²SCAN's electrons and harmonic phonons from displaced atoms in a supercell, and a learned potential's thermal expansion", "program": "VASP 6.6.1, with our DFT code for the Born charges, the electronic permittivity and the expansion's effect on the gap; UPET 0.3.1 for the learned potentials; phonopy 4.13.0 to test the phonons; and our own scripts for the force constants, the longest polar waves, Fröhlich's estimate and the expansion", "known_error": "In our tests on tetrahedral group IV, III–V and II–VI semiconductors, 12 slopes near 300 K were typically 12% off measurement, mostly too gentle, and 15 zero-point shifts 40% off (most against the values in Miglio et al., arXiv:2011.12765), mostly too large in size, but other crystals may err far more: in LiH the method missed nearly all of the gap's measured fall from 0 to 300 K."}, "notes": ["Each shift, and each change of the cell, is from the static crystal, whose atoms are at rest. A band edge's shift is positive upward in energy. The edges' wave vectors are the ground state's, and a real or warm crystal may order its valleys otherwise. Excitons, spin–orbit coupling and the phonons' anharmonicity are left out.", "The thermal expansion is by the quasi-harmonic approximation to first order, in the learned potential PET-OMAD, on a structure that the potential relaxed and DFT didn't. Its strains are put on the cell that is given, and DFT gives their effect on the gap.", "Such potentials' expansions are typically 10 to 20% off measurement, and sometimes far more, and they often err on which axis expands more.", "The phonons were calculated in one supercell, of 64 atoms and with one wave vector for its electrons, and interpolated to a mesh of 14×14×14, with a correction for longer polar waves.", "The interpolation has the atoms' dipoles but not their quadrupoles, which overstates the piezoelectric coupling to sound, and can steepen the gap's fall by a few hundredths of a meV/K.", "With Te, spin–orbit coupling can change an edge and its shift.", "The vibrations are calculated without rVV10, in the cell that was relaxed with it.", "Fröhlich's binding, αħω, is what the field of the polar phonons alone would give a carrier at its band edge, and is only for comparison. Its mass is the square of the mean of √m over directions and over the edge's bands, a polar phonon's energy from the edge.", "The gap at 300 K is the ground state's gap without spin–orbit coupling plus the shift, so it has that gap's error.", "The remaining notes are on the crystal's structure and ground state.", "The gap in r²SCAN+rVV10 is typically 20 to 30% too narrow, by our tests.", "With spin–orbit coupling a gap in r²SCAN+rVV10 is usually too narrow, so it needn't be nearer the real one than the gap without."], "values": {"slope_at_300_K_meV_per_K": -0.36, "zero_point_shift_meV": -46, "shift_at_300_K_meV": -129, "change_from_0_to_300_K_meV": -83, "band_gap_at_300_K_in_r²SCAN+rVV10_eV": 1.17, "by_vibrations_at_a_fixed_lattice": {"slope_at_300_K_meV_per_K": -0.28, "zero_point_shift_meV": -34, "shift_at_300_K_meV": -101}, "by_thermal_expansion": {"slope_at_300_K_meV_per_K": -0.08, "zero_point_shift_meV": -12, "shift_at_300_K_meV": -28}, "valence_edge_at_a_fixed_lattice": {"at": "Γ", "slope_at_300_K_meV_per_K": 0.15, "zero_point_shift_meV": 20, "shift_at_300_K_meV": 54}, "conduction_edge_at_a_fixed_lattice": {"at": "Γ", "slope_at_300_K_meV_per_K": -0.13, "zero_point_shift_meV": -14, "shift_at_300_K_meV": -47}, "frohlich_coupling": {"hole": 0.64, "electron": 0.29}, "frohlich_binding_meV": {"hole": 14, "electron": 6}, "frohlich_mass_m_e": {"hole": 0.48, "electron": 0.097}, "mean_electronic_permittivity": 7.6, "mean_static_permittivity": 10.5, "mean_polar_phonon_meV": 21, "mean_phonon_meV": 13, "rms_displacement_along_one_axis_pm": {"Zn": {"0 K": 5.1, "300 K": 13.5}, "Cd": {"0 K": 4.8, "300 K": 14.6}, "Te": {"0 K": 4.2, "300 K": 12.2}}, "volume_change_in_a_learned_potential_percent": {"0 K": 0.34, "300 K": 0.8}, "axes_change_at_300_K_in_a_learned_potential_percent": {"a": 0.27, "c": 0.26}}, "structure": {"cell": {"a": 6.409, "c": 12.79}, "sites": [["Cd", "2a", 0, 0, 0], ["Cd", "4d", 0, 0.5, 0.25], ["Zn", "2b", 0, 0, 0.5], ["Te", "8i", 0.2377, 0.2377, 0.3803]], "relaxed_in": "r²SCAN+rVV10", "starting_structure": "a calculated one from the Alexandria database"}, "ground_state": {"method": "r²SCAN+rVV10", "program": "our DFT code", "energy_above_hull_meV_per_atom": 4, "band_gap_eV": 1.3, "band_gap_with_spin_orbit_eV": 1.03, "magnetic_order": "none"}, "notes_on_the_results": {"notes": ["A second learned potential, PET-MAD, gives its own expansion, likewise of a structure that it relaxed, which moves the gap by −10 meV at 0 K and −24 meV at 300 K, with a slope of −0.070 meV/K.", "Halving that mesh moves the shifts at 0 and 300 K by 11 and 1 meV, and the slope by 0.04 meV/K.", "In VASP's runs for the vibrations, the gap between the wave vectors of the ground state's edges is 1.32 eV before any shift."]}, "run_times": {"this_property": ["Our DFT code, r²SCAN single point (8 atoms, 5×5×5 k-mesh): 11 s on 4 vCPUs (AMD EPYC).", "Our DFT code, r²SCAN DFPT permittivity and Born charges with their ground state (8 atoms, 5×5×5 k-mesh, 7×7×7 k-mesh for the density and further k-points of its own for the field's response): 1.8 min on 4 vCPUs (AMD EPYC).", "The learned potential PET-OMAD, relaxation, and quasi-harmonic phonons in supercells (8-atom unit cell): 2.3 min on 4 vCPUs (AMD EPYC).", "Our DFT code, r²SCAN+rVV10 single point, 7 runs (8 atoms, 147 k-points): 12 to 13 s each on 4 vCPUs (AMD EPYC), summing to 89 s.", "Our DFT code, r²SCAN+rVV10 single point with band energies, 7 runs (8 atoms, 32 k-points, bands at 31 k-points): 12 to 15 s each on 4 vCPUs (AMD EPYC), summing to 97 s.", "The learned potential PET-MAD, relaxation, and quasi-harmonic phonons in supercells (8-atom unit cell): 3.3 min on 4 vCPUs (AMD EPYC)."]}}